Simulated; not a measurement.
{"formula": "Pr3AlC", "space_group": "Pm-3m", "property": "plasma frequency and Fermi velocity", "method": {"name": "r²SCAN", "program": "Our DFT code and BoltzTraP2 26.3.1", "known_error": "In our tests on 28 metals, its plasma frequencies missed the measured ones by 13% in the median and were mostly too high, most of all in the magnets Fe and FeSn, at 1.7 and 2.6 times the measured."}, "notes": ["BoltzTraP2 interpolated the bands from 385 irreducible k-points. The sums over the Fermi surface are at 300 K, without spin–orbit coupling. The plasma frequency is Drude's, unscreened. All electrons are taken to have one mean free path λ, which isn't calculated. Correlations that make electrons heavier are left out.", "The remaining notes are on the crystal's structure and ground state.", "Pr is calculated as trivalent, with its 4f electrons held in the core, so their moment and levels are left out. Its PAW file is pslibrary's, regenerated with an added f projector that was set by agreement with VASP."], "structure": {"cell": {"a": 5.154}, "sites": [["Pr", "3c", 0, 0.5, 0.5], ["Al", "1a", 0, 0, 0], ["C", "1b", 0.5, 0.5, 0.5]], "relaxed_in": "r²SCAN", "starting_structure": "a calculated one from the Materials Project"}, "values": {"plasma_frequency_eV": 1.97, "rms_fermi_velocity_1e5_m_per_s": 3.24, "resistivity_times_mean_free_path_1e-16_ohm_m2": 44.2}, "ground_state": {"method": "r²SCAN", "program": "our DFT code", "energy_above_hull_meV_per_atom": 36, "magnetic_order_without_4f_moments": "none"}, "notes_on_the_results": {"notes": ["On their own k-mesh, these sums have 0.39 states per eV and atom at the Fermi level."]}, "run_times": {"this_property": ["Our DFT code, r²SCAN single point with band energies, 6 runs (5 atoms, 500 k-points): from 8 s (bands at 35 k-points) to 18 s (bands at 320 k-points) on 4 vCPUs (AMD EPYC), summing to 71 s.", "Our DFT code, r²SCAN single point with band energies (5 atoms, 500 k-points, bands at 385 k-points): 5 s on 16 vCPUs (AMD EPYC).", "BoltzTraP2, band interpolation and Boltzmann transport, 4 runs (5 atoms, 6 bands): from 4 s (35 irreducible k-points) to 5 s (385 irreducible k-points) on 4 vCPUs (AMD EPYC), summing to 18 s.", "Together these used 7.3 vCPU-minutes."]}}